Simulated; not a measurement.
{"formula": "Zr4MnFe3", "space_group": "P4/mmm", "property": "plasma frequency and Fermi velocity", "method": {"name": "r²SCAN", "program": "The DFT code and BoltzTraP2 26.3.1", "known_error": "In our tests on 28 metals, its plasma frequencies missed the measured ones by 13% in the median and were mostly too high, most of all in the magnets Fe and FeSn, at 1.7 and 2.6 times the measured."}, "notes": ["BoltzTraP2 interpolated the bands from 162 irreducible k-points. The sums over the Fermi surface are at 300 K, without spin–orbit coupling. The plasma frequency is Drude's, unscreened. All electrons are taken to have one mean free path λ, which isn't calculated. Correlations that make electrons heavier are left out.", "These are the figures of the magnetic order that is given, and can change much with that order.", "The remaining notes are on the crystal's structure and ground state.", "r²SCAN puts the magnetic metals Cr, Fe and Co too low in energy beside many of their compounds, so one that has been made can seem unstable, most of all where that element is among its competing phases.", "r²SCAN can give a metal moments that are too large, or that the real one lacks, and can choose the wrong order."], "values": {"plasma_frequency_eV": 4.76, "rms_fermi_velocity_1e5_m_per_s": 3.96, "resistivity_times_mean_free_path_1e-16_ohm_m2": 9.84, "lowest_plasma_frequency_eV": 4.1, "highest_plasma_frequency_eV": 5.05, "resistivity_times_mean_free_path_along_best_axis_1e-16_ohm_m2": 8.26, "resistivity_times_mean_free_path_along_worst_axis_1e-16_ohm_m2": 15.9, "spin_polarisation_of_current_percent": 41}, "structure": {"cell": {"a": 3.231, "c": 13.125}, "sites": [["Zr", "2g", 0, 0, 0.1371], ["Zr", "2g", 0, 0, 0.3785], ["Mn", "1c", 0.5, 0.5, 0], ["Fe", "1d", 0.5, 0.5, 0.5], ["Fe", "2h", 0.5, 0.5, 0.2527]], "relaxed_in": "r²SCAN", "starting_structure": "a guess, made by putting other elements into a known structure and scaling its cell"}, "ground_state": {"method": "r²SCAN", "program": "dft", "energy_above_hull_meV_per_atom": 120, "magnetic_order": "ferrimagnetic"}, "notes_on_the_results": {"notes": ["The plasma frequency is 5.05 eV in the ab plane and 4.10 along c, with a root mean square of 4.76.", "The resistivity times λ is 8.26 × 10⁻¹⁶ Ω m² in the ab plane and 15.9 along c, with a harmonic mean of 9.84.", "The mean plasma frequency is 3.99 eV for the majority spin and 2.59 eV for the minority spin, which add in squares. In these sums the two spins have 0.31 and 0.64 states per eV and atom, with root-mean-square velocities of 5.82 and 2.63 × 10⁵ m/s. With one relaxation time, the current's spin polarisation is 41%, in favour of the majority spin."]}, "run_times": {"this_property": ["r²SCAN single point with band energies, 3 runs (8 atoms, 768 k-points, spin-polarised): from 15 s (bands at 70 k-points) to 30 s (bands at 320 k-points) on 16 vCPUs (AMD EPYC), summing to 63 s.", "BoltzTraP2, band interpolation and Boltzmann transport, 2 runs (8 atoms, 19 bands): 15 s (70 irreducible k-points) and 15 s (162 irreducible k-points) on 4 vCPUs (AMD EPYC).", "Together these used 19 vCPU-minutes."]}}